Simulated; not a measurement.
{"formula": "Cu2CdSnSe2S2", "space_group": "Fmm2", "property": "phonon spectrum", "method": {"name": "harmonic phonons by finite displacements in r²SCAN", "program": "The DFT code for the forces and phonopy 4.13 for the dynamical matrices, with our own scripts for the force constants, their interpolation and the sums", "known_error": "In our tests of r²SCAN on insulators without moments, the highest optical frequency at Γ, without any longitudinal shift, was typically 1.3% from the measured one (91 crystals) and the entropy at 298 K 1.2% (62), with nine in ten within about 6 and 4%, but one soft polar mode was 30% too low. Those tests had phonopy's usual interpolation, and not this one, which hasn't been tested against measurement. It's least sure for the softest sound waves, which it can make too stiff or too soft, and so for the displacements, above all in layers, chains or molecules."}, "notes": ["The force constants are from frozen waves at 5 distinct wavevectors, on a superlattice that is at least 11 Å across.", "The sums over the modes are given whether or not the crystal survives to each temperature, and leave out anharmonicity and thermal expansion.", "An instability between the calculated wavevectors could be missed, as could a weak one to a uniform strain.", "The Debye temperature is that of a Debye spectrum with the same mean frequency, and can lie far from the usual one, which rests on the sound waves.", "Wavevectors q are in the reciprocal axes of the conventional cell.", "The values leave out spin–orbit coupling.", "The remaining notes are on the crystal's structure and ground state.", "r²SCAN puts Cu's and Ag's filled d levels too high, so such a compound's gap is typically 0.6 to 1.1 eV too narrow, and can close."], "caution": "Some of these results are doubtful; see the notes after them.", "structure": {"cell": {"a": 8.08, "b": 8.071, "c": 11.194}, "sites": [["Cu", "8b", 0.25, 0.25, 0], ["Cd", "4a", 0, 0, 0.2282], ["Sn", "4a", 0, 0, 0.7345], ["Se", "8d", 0.2464, 0, 0.8776], ["S", "8c", 0, 0.2393, 0.5976]], "relaxed_in": "r²SCAN", "starting_structure": "a calculated one from the Open Quantum Materials Database"}, "values": {"has_imaginary_modes": false, "highest_frequency_cm-1": 325, "optical_frequencies_at_gamma_cm-1": [52, 55, 66, 69, 82, 90, 133, 133, 144, 165, 173, 177, 187, 214, 224, 248, 251, 263, 278, 310, 314], "frequencies_at_zone_boundary_cm-1": {"q = (0, 0, 1)": [40, 45, 56, 57, 57, 57, 70, 80, 101, 110, 138, 148, 169, 174, 176, 186, 208, 223, 249, 257, 274, 277, 311, 320], "q = (1, 0, 0)": [40, 44, 46, 52, 54, 55, 74, 77, 118, 131, 133, 136, 167, 174, 176, 189, 209, 224, 247, 247, 273, 281, 304, 319], "q = (0, 1, 0)": [43, 44, 46, 48, 55, 56, 70, 77, 124, 124, 128, 138, 166, 173, 177, 183, 216, 228, 247, 252, 270, 281, 306, 325], "q = (1/2, 1/2, 1/2)": [47, 49, 60, 63, 66, 74, 79, 82, 110, 112, 129, 133, 170, 173, 179, 186, 205, 229, 246, 265, 266, 278, 306, 322]}, "dispersion_cm-1": {"(ζ, 0, 0)": {"ζ = 0": [0, 0, 0, 52, 55, 66, 69, 82, 90, 133, 133, 144, 165, 173, 177, 187, 214, 223, 248, 251, 263, 278, 310, 314], "ζ = 1/4*": [19, 24, 44, 52, 59, 65, 72, 82, 89, 132, 133, 141, 166, 174, 178, 186, 210, 227, 250, 251, 266, 274, 310, 315], "ζ = 1/2*": [33, 44, 52, 53, 62, 71, 79, 84, 89, 131, 135, 136, 168, 175, 176, 186, 207, 229, 249, 262, 264, 272, 308, 316], "ζ = 3/4*": [42, 48, 50, 52, 58, 67, 67, 82, 109, 131, 133, 137, 168, 175, 176, 188, 208, 226, 246, 253, 272, 277, 305, 318], "ζ = 1": [40, 44, 46, 52, 54, 55, 74, 77, 118, 131, 133, 136, 167, 174, 176, 189, 209, 224, 247, 247, 273, 281, 304, 319]}, "(0, ζ, 0)": {"ζ = 0": [0, 0, 0, 52, 55, 66, 69, 82, 90, 133, 133, 144, 165, 173, 177, 187, 214, 223, 248, 251, 263, 278, 310, 314], "ζ = 1/4*": [19, 23, 44, 54, 57, 65, 71, 81, 87, 131, 132, 142, 167, 172, 177, 187, 213, 225, 249, 249, 267, 278, 307, 317], "ζ = 1/2*": [33, 45, 53, 56, 63, 74, 75, 77, 84, 126, 133, 140, 170, 171, 177, 186, 214, 227, 246, 251, 272, 280, 306, 320], "ζ = 3/4*": [42, 50, 52, 54, 55, 63, 65, 79, 108, 124, 133, 138, 167, 174, 175, 184, 215, 228, 246, 252, 271, 281, 306, 323], "ζ = 1": [43, 44, 46, 48, 55, 56, 70, 77, 124, 124, 128, 138, 166, 173, 177, 183, 216, 228, 247, 252, 270, 281, 306, 325]}, "(0, 0, ζ)": {"ζ = 0": [0, 0, 0, 52, 55, 66, 69, 82, 90, 133, 133, 144, 165, 173, 177, 187, 214, 223, 248, 251, 263, 278, 310, 314], "ζ = 1/4*": [16, 17, 30, 53, 55, 65, 68, 81, 88, 132, 134, 145, 165, 173, 177, 187, 212, 224, 249, 250, 265, 277, 310, 315], "ζ = 1/2*": [29, 31, 54, 55, 56, 62, 67, 77, 85, 129, 136, 146, 167, 174, 176, 186, 210, 224, 250, 252, 270, 277, 311, 317], "ζ = 3/4*": [37, 42, 56, 56, 58, 59, 73, 82, 85, 120, 138, 147, 169, 174, 176, 186, 208, 223, 249, 255, 273, 277, 311, 319], "ζ = 1": [40, 45, 56, 57, 57, 57, 70, 80, 101, 110, 138, 148, 169, 174, 176, 186, 208, 223, 249, 257, 274, 277, 311, 320]}}, "density_of_states": {"bin_width_cm-1": 20, "percent_of_modes": [0, 2, 15, 14, 4, 3, 11, 1, 12, 4, 4, 4, 7, 9, 0, 6, 3]}, "mean_frequency_cm-1": 158, "mean_frequency_by_element_cm-1": {"Cu": 110, "Cd": 97, "Sn": 139, "Se": 153, "S": 252}, "debye_temperature_of_the_mean_frequency_K": 303, "widest_gap_cm-1": 23, "branch_groups": [{"branches": 12, "range_cm-1": [0, 148], "kinetic_energy_percent": {"Cu": 41, "Cd": 20, "Sn": 17, "Se": 16}}, {"branches": 4, "range_cm-1": [165, 189], "kinetic_energy_percent": {"Se": 69, "Cu": 18, "Cd": 11}}, {"branches": 1, "range_cm-1": [205, 216], "kinetic_energy_percent": {"Se": 67, "Sn": 19, "S": 10}}, {"branches": 1, "range_cm-1": [223, 230], "kinetic_energy_percent": {"Se": 53, "Sn": 39}}, {"branches": 4, "range_cm-1": [245, 281], "kinetic_energy_percent": {"S": 85}}, {"branches": 2, "range_cm-1": [304, 325], "kinetic_energy_percent": {"S": 83, "Sn": 16}}], "zero_point_energy_meV_per_atom": 29.4, "vibrational_free_energy_meV_per_atom": {"50 K": 28, "100 K": 23, "200 K": 0, "298 K": -33, "600 K": -178, "1000 K": -431}, "vibrational_entropy_J_per_K_mol_atoms": {"50 K": 5.8, "100 K": 14.6, "200 K": 28.1, "298 K": 37.2, "600 K": 54.0, "1000 K": 66.6}, "isochoric_heat_capacity_J_per_K_mol_atoms": {"50 K": 9.1, "100 K": 16.4, "200 K": 21.9, "298 K": 23.5, "600 K": 24.6, "1000 K": 24.8}, "isochoric_specific_heat_at_298_K_J_per_g_K": 0.323, "mean_on_site_force_constant_N_per_m": {"Cu": 56, "Cd": 87, "Sn": 187, "Se": 127, "S": 130}, "rms_displacement_along_one_axis_at_298_K_Å": {"Cu": 0.139, "Cd": 0.128, "Sn": 0.099, "Se": 0.107, "S": 0.106}, "rms_displacement_along_one_axis_at_0_K_Å": {"Cu": 0.055, "Cd": 0.046, "Sn": 0.039, "Se": 0.044, "S": 0.052}, "rms_displacement_by_axis_at_298_K_Å": {"Cu": {"a": 0.131, "b": 0.142, "c": 0.144}, "Cd": {"a": 0.127, "b": 0.125, "c": 0.132}, "Sn": {"a": 0.1, "b": 0.102, "c": 0.096}, "Se": {"a": 0.104, "b": 0.115, "c": 0.103}, "S": {"a": 0.108, "b": 0.104, "c": 0.105}}}, "ground_state": {"method": "r²SCAN", "program": "dft", "energy_above_hull_meV_per_atom": 20, "magnetic_order": "none"}, "notes_on_the_results": {"notes": ["For the interpolation, each force constant is shared among its pair's periodic images, with weights that fall as the seventh power of their distance, and the shares are then adjusted to meet Born and Huang's conditions of rotational invariance and zero stress. That leaves the modes at the superlattice's own wavevectors as they were calculated.", "With so small a gap the electrons are smeared by 0.15 eV, as a metal's are, which can put some of them across it.", "The band gap in r²SCAN is too small for Born charges, so the LO–TO splitting is left out near Γ, and the top of each band of modes may be too low. So may the highest frequency, and any gap between the bands may be too wide or not be real.", "The zone's boundary is listed only where a wave doubles the cell. The softest mode there has 40% of its kinetic energy on Cu, 31% on Se and 18% on Cd, and moves the atoms mostly along b. Cu moves furthest.", "The dispersion's lines are in the reciprocal axes of the conventional cell, and run from Γ up to the wave that doubles the primitive cell. A point with * is interpolated, which is least sure for the lowest branches, and can make a real mode imaginary, or an imaginary one real. Without the LO–TO splitting, its longitudinal modes may be too low at ζ = 0, and any interpolated point is less sure."]}, "run_times": {"this_property": ["r²SCAN single point (8 atoms, 576 k-points): 58 s on 4 vCPUs (AMD EPYC).", "r²SCAN single point, 62 runs: from 29 s (8 atoms, 576 k-points) to 2.5 min (16 atoms, 288 k-points) on 16 vCPUs, summing to 69 min.", "phonopy, phonon spectrum and thermal properties from given force constants (8 atoms): 2 s on 4 vCPUs (AMD EPYC).", "phonopy, phonon spectrum and thermal properties from given force constants (8 atoms): 1 s on 1 vCPU (Intel Xeon).", "phonopy, phonon density of states from given force constants (8 atoms): 1 s on 1 vCPU (Intel Xeon).", "phonopy, phonon dispersion from given force constants (8 atoms): 1 s on 1 vCPU (Intel Xeon).", "Together these used 19 vCPU-hours."]}}